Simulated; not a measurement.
{"formula": "CsGdO2", "space_group": "P6_3/mmc", "property": "band gap", "method": {"name": "HSE06, without phonons or spin–orbit coupling", "program": "dft", "known_error": "In our tests on crystals other than halides to which it gave 4 to 6 eV, HSE06 missed 14 measured band gaps by 0.4 eV on average, nearly always too narrow, and 28 edges of absorption by as much, either way."}, "notes": ["Whether the gap is direct is judged in the zone of the magnetic cell, which is twice as large as the crystal's primitive cell and folds its bands.", "HSE06 with spin–orbit coupling isn't set up here for magnets.", "The remaining notes are on the crystal's structure and ground state.", "r²SCAN can choose the wrong magnetic order, or give one to a crystal that really has none."], "structure": {"cell": {"a": 3.589, "c": 13.691}, "sites": [["Cs", "2c", "1/3", "2/3", 0.25], ["Gd", "2a", 0, 0, 0], ["O", "4f", "1/3", "2/3", 0.5834]], "relaxed_in": "r²SCAN", "starting_structure": "a calculated one from the Materials Project"}, "values": {"band_gap_eV": 4.2, "gap_type": "direct", "least_direct_gap_eV": 4.2, "band_gap_with_spin_orbit_eV": null}, "ground_state": {"method": "r²SCAN", "program": "dft", "energy_above_hull_meV_per_atom": 0, "band_gap_eV": 3.23, "magnetic_order": "antiferromagnetic"}, "run_times": {"this_property": ["HSE06 single point with band energies (16 atoms, 24 k-points, bands at 6 k-points, spin-polarised): 50 s on 16 vCPUs (AMD EPYC)."]}}